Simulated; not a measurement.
{"formula": "KCoHfS3", "space_group": "P2_1/m", "property": "magnetic ordering temperature, exchange couplings and magnons", "method": {"name": "r²SCAN fit to collinear orders' energies, with a classical Monte Carlo", "program": "The DFT code and UppASD 6.0.2", "known_error": "On insulators in our tests, it came within a quarter of the measured ordering temperature for 8 of 17, and was mostly too high."}, "notes": ["These values belong to the calculated collinear order, which may well not be the real one, and another order would have others.", "The couplings are from the energies of collinear orders, with the relaxed crystal held. 12 runs were made, in cells of up to 24 atoms. The k-meshes have 36 to 72 points.", "The Curie–Weiss temperature is much rougher than an ordering temperature, and can have the wrong sign where couplings compete.", "A coupling's neighbours are the number of such pairs that an atom of its first site has, on average.", "With the same couplings, quantum spins S would have mean-field and Curie–Weiss temperatures (S + 1)/S times as large as these classical ones.", "The values leave out spin–orbit coupling.", "The remaining notes are on the crystal's structure and ground state.", "r²SCAN's large moments can open a gap in a chalcogenide or pnictide of Fe, Co or Ni that is really a metal, as FeSe is, though a real gap may also be over twice as wide.", "r²SCAN can choose the wrong magnetic order, or give one to a crystal that really has none."], "caution": "Some of these results are doubtful; see the notes after them.", "structure": {"cell": {"a": 8.479, "b": 3.684, "c": 9.124, "beta": 111.72}, "sites": [["K", "2e", 0.223, 0.25, 0.248], ["Co", "2e", 0.08, 0.25, 0.6032], ["Hf", "2e", 0.6872, 0.25, 0.1642], ["S", "2e", 0.1183, 0.25, 0.8642], ["S", "2e", 0.5333, 0.25, 0.854], ["S", "2e", 0.7853, 0.25, 0.4584]], "relaxed_in": "r²SCAN", "starting_structure": "a calculated one from the Alexandria database"}, "values": {"neel_temperature_K": null, "mean_field_temperature_K": null, "curie_weiss_temperature_K": -286, "model_keeps_the_order": null, "magnon_bandwidth_meV": null, "mean_spins_with_what_they_induce_μB": {"Co": 2.0}, "chief_couplings": [{"pair": "Co–Co", "distance_Å": 2.62, "neighbours": 2, "spins": "opposed", "J_meV": -28.6}, {"pair": "Co–Co", "distance_Å": 3.68, "neighbours": 2, "spins": "parallel", "J_meV": -8.3}]}, "ground_state": {"method": "r²SCAN", "program": "dft", "energy_above_hull_meV_per_atom": 0, "magnetic_order": "antiferromagnetic"}, "notes_on_the_results": {"notes": ["Those differ slightly, which adds to the error of any difference between the runs, and can by itself fail a check.", "They are fitted to E = −Σ J e·e over pairs of unit vectors, so a positive J favours parallel spins. There are 4 couplings, out to 8.2 Å, which take in those of longer bonds. Of the couplings, 2 are too small to tell from none, and taken as none. The fit has no separate term for 2 bonds within that reach, the shortest at 5.83 Å, so their couplings are either missing or taken in by others. The model lacks a coupling between spins two steps apart along a row of neighbours, at 7.4 Å, which no order in a merely doubled cell can show. The fit misses the energies by 1.3 meV per spin, where those energies span 60 meV per spin. So large a misfit could hide weak couplings that matter, so the results are rough.", "All of one atom's couplings add up to: Co +40.5 meV. In such a sum each counts as positive where it favours this order. In the model, parallel spins lie 57 meV per spin above this order, with the structure held.", "Cooled in UppASD, the model ends in a spiral or canted state, 0.33 meV per spin below this order. That gain is 1.6% of the cooled state's energy. In that state the Co–Co pairs at 2.62 Å that are opposed in this order have a mean cosine of −0.85, and the Co–Co pairs at 3.68 Å that are parallel in this order have a mean cosine of +0.45. The gain is under twice what the fit misses its own energies by, so it doesn't show which state is really lower.", "In a classical Monte Carlo (UppASD) it is disordered even at a twenty-fifth of the 159 K of mean field, so no ordering temperature or magnons are given. Its couplings of over a twentieth of the strongest join the spins only into chains.", "The remaining notes are on the crystal's structure and ground state.", "Against the structure on which the magnetic orders were first compared, the lowest one's relaxation shifts atoms by up to 0.09 Å."]}, "run_times": {"this_property": ["r²SCAN single point, 2 runs (12 atoms, 72 k-points, spin-polarised): 52 to 56 s each on 4 vCPUs (Intel Xeon).", "r²SCAN single point, 8 runs (24 atoms, spin-polarised): from 17 s (42 k-points) to 51 s (36 k-points) on 16 vCPUs, summing to 4.7 min.", "r²SCAN single point, 2 runs (24 atoms, 42 k-points, spin-polarised): 5.3 to 6.8 min each on 16 vCPUs (Intel Xeon).", "UppASD, classical Heisenberg Monte Carlo temperature scan with the model's ground state (2 spins and 4 couplings per cell, supercells of some thousands of spins): 17 s on 16 vCPUs (AMD EPYC).", "Together these used 4.7 vCPU-hours."]}}